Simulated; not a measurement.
{"subject": "Segregation of Na to the coincidence interface of Cu(111) with β-Si3N4(0001)", "series": ["Guests at the coincidence interface of Cu(111) with β-Si3N4(0001), in which the guest changes", "Na at the interfaces of Cu (fcc), in which the other material or the faces that meet changes"], "method": "Plane-wave PAW r²SCAN, at a cutoff of 510 eV, with no spin–orbit coupling, zero-point energy or entropy. The periodic cell has 116 sites and one guest for every 0.50 nm² of the interface, 7.6 Å from its images. Its size is fixed, and its second interface, whose atoms are held, is 14.0 Å away across the Cu. The learned potential PET-MAD proposed forms at the interface from 20 starts. r²SCAN relaxed 6 of those forms, mostly the likeliest to be lowest. The perfect crystal, in a cell of 108 sites, was searched likewise. The starts had the guest both on sites and in holes, and an atom that it replaces goes to the perfect crystal. A guest beside a vacancy wasn't tried, and a large one may lie lower there. Nor was it tried on the sites of the Si3N4 or inside that, where it may lie lower. Relaxations ran to 0.015 eV/Å, looser than the program's default, on 6 k-points with a Gaussian smearing of 0.25 eV. Each energy is a single point on 42 k-points, at a smearing of 0.15 eV, with a search for lower electronic states, extrapolated to no smearing. In those the program solves a few k-points and interpolates to the rest, which isn't its default, and the search's trials take a coarser mesh. The other cells' meshes are about as dense. The other methods are such single points on r²SCAN's lowest structures, scaled to their own volume of Cu: PBEsol (480 eV, lengths × 0.9964) and RPBE (480 eV, lengths × 1.0269). Neighbours are an element's atoms up to 1.25 times as far as its nearest. A segregation energy is a form's energy less that of the guest's lowest form in the perfect crystal, so a negative one means that the interface binds it. Whether the guest would dissolve or precipitate isn't tested.", "known_errors": "In our tests on 6 cases at interfaces, twice the area moved the lowest segregation energy by 0.04 eV on average (8% of the mean size, and at most 0.11 eV), and the change in the work of separation by 0.07 eV on average (8% of the mean size, and at most 0.18 eV). Harder searches on other potentials found a form over 0.05 eV lower, in the bulk or at the interface, in none of 20 random cases, and on the faces in 4 of 20. None of those tests had a compound wire or SiO2. ", "lab_check": "Too few measurements could be compared to pass or fail our segregation energies at interfaces. Against the only one, a loosely measured enthalpy at Al's interface with Al₂O₃, r²SCAN bound the guest too weakly, by 57% of the measured size.", "clean_interface": {"method": "r²SCAN", "surface_cells_of_wire_and_partner": [9, 1], "angle_between_their_shortest_lattice_vectors_deg": 0.0, "wire_strain_percent": 0, "partner_principal_strains_percent": [-0.3, -0.3], "wire_thickness_A": 14.0, "partner_thickness_A": 11.8, "wire_atoms_in_a_full_layer": 9, "wire_atoms_added_at_the_interface": -3, "wires_outer_layers": [{"atoms": 6, "spacing_from_the_partners_first_layer_A": 1.36}], "pairs_across_the_interface": {"Cu-N": {"shortest_A": 2.0, "within_2.44_A": {"pairs_per_nm2": 12.0, "mean_A": 2.01}}, "Cu-Si": {"shortest_A": 2.43, "within_2.92_A": {"pairs_per_nm2": 12.0, "mean_A": 2.51}}}, "work_of_separation_J_m2": 2.74, "parted_face": "The faces keep the interface's own arrangement or number of atoms, so they aren't both perfect.", "work_of_adhesion_against_a_perfect_face_J_m2": 2.17, "work_of_parting_one_layer_within_the_wire_J_m2": 2.68, "found_by": "learned potentials' searches over translations and the number of the wire's atoms, with the lowest forms relaxed in r²SCAN. The orientation and termination were chosen, and the interface was kept sharp."}, "in_the_perfect_crystal": [{"form": "in place of Cu", "r²SCAN": {"site_without_the_guest": {"neighbours": "12 Cu at a mean 2.53 Å", "Voronoi_volume_A3": 11.4}, "guest_to_neighbours_A": {"Cu": [2.61, 2.61, 2.61, 2.61, 2.61, 2.61, 2.61, 2.61, 2.61, 2.61, 2.61, 2.61]}, "guest_Voronoi_volume_A3": 12.5, "largest_move_of_the_host_A": 0.08, "guest_Bader_charge_e": 0.74}}], "at_the_interface": [{"form": "in place of Cu, 0.3 Å from the plane", "such_places_per_nm2": 6.02, "r²SCAN": {"site_without_the_guest": {"neighbours": "1 N at a mean 2.01 Å, 7 Cu at a mean 2.57 Å and 3 Si at a mean 2.94 Å", "Voronoi_volume_A3": 12.8}, "guest_off_that_site_A": 0.71, "guest_to_neighbours_A": {"N": [2.23, 2.5, 2.71], "Cu": [2.57, 2.62, 2.62, 2.71, 2.81, 2.84, 3.11], "Si": [2.89, 2.92, 2.93, 3.41, 3.58]}, "guest_Voronoi_volume_A3": 14.3, "largest_move_of_the_host_A": 0.45, "guest_Bader_charge_e": 0.8, "segregation_energy_eV": -1.37}}, {"form": "in place of Cu, 1.8 Å from the plane (the roomiest site)", "such_places_per_nm2": 6.02, "r²SCAN": {"site_without_the_guest": {"neighbours": "10 Cu at a mean 2.51 Å", "Voronoi_volume_A3": 13.0}, "guest_off_that_site_A": 1.05, "guest_to_neighbours_A": {"N": [2.51], "Cu": [2.56, 2.6, 2.61, 2.71, 2.75, 2.94, 2.95], "Si": [2.92, 2.98]}, "guest_Voronoi_volume_A3": 15.9, "largest_move_of_the_host_A": 0.42, "guest_Bader_charge_e": 0.79, "segregation_energy_eV": -1.28}}, {"form": "in place of Cu, 0.7 Å from the plane", "such_places_per_nm2": 6.02, "r²SCAN": {"site_without_the_guest": {"neighbours": "1 N at a mean 2.00 Å, 7 Cu at a mean 2.52 Å and 2 Si at a mean 2.69 Å", "Voronoi_volume_A3": 12.2}, "guest_off_that_site_A": 0.48, "guest_to_neighbours_A": {"N": [2.18, 2.67], "Cu": [2.48, 2.5, 2.65, 2.72, 2.74, 2.77, 2.84], "Si": [2.55, 2.82, 3.19]}, "guest_Voronoi_volume_A3": 14.4, "largest_move_of_the_host_A": 0.36, "guest_Bader_charge_e": 0.77, "segregation_energy_eV": -0.36}}, {"form": "interstitial, 1.3 Å from the plane", "such_places_per_nm2": 2.01, "r²SCAN": {"nearest_site_of_the_clean_cell_A": 1.84, "guest_to_neighbours_A": {"N": [2.1], "Cu": [2.38, 2.39, 2.39, 2.85, 2.85, 2.86], "Si": [2.73, 2.74, 2.74]}, "guest_Voronoi_volume_A3": 13.9, "largest_move_of_the_host_A": 0.35, "guest_Bader_charge_e": 0.76, "segregation_energy_eV": -0.31}}, {"form": "in place of Cu, 2.7 Å from the plane", "such_places_per_nm2": 6.02, "r²SCAN": {"site_without_the_guest": {"neighbours": "11 Cu at a mean 2.53 Å", "Voronoi_volume_A3": 12.3}, "guest_off_that_site_A": 0.36, "guest_to_neighbours_A": {"Cu": [2.51, 2.52, 2.52, 2.59, 2.6, 2.61, 2.71, 2.72, 2.72, 2.75, 2.85], "Si": [3.29], "N": [3.47, 3.97]}, "guest_Voronoi_volume_A3": 13.8, "largest_move_of_the_host_A": 0.26, "guest_Bader_charge_e": 0.75, "segregation_energy_eV": -0.27}}, {"form": "in place of Cu, 2.7 Å from the plane (the tightest site)", "such_places_per_nm2": 6.02, "r²SCAN": {"site_without_the_guest": {"neighbours": "12 Cu at a mean 2.53 Å", "Voronoi_volume_A3": 11.4}, "guest_to_neighbours_A": {"Cu": [2.55, 2.56, 2.57, 2.58, 2.59, 2.59, 2.59, 2.59, 2.61, 2.62, 2.64, 2.65]}, "guest_Voronoi_volume_A3": 12.3, "largest_move_of_the_host_A": 0.13, "guest_Bader_charge_e": 0.73, "segregation_energy_eV": 0.16}}], "lowest_form": {"segregation_energy_eV": {"r²SCAN": -1.37, "PBEsol": -1.25, "RPBE": -1.35}, "agreement": "The methods agree on the sign. In r²SCAN, PBEsol and RPBE the interface binds the guest. They span 0.12 eV, or 9% of the largest."}, "cohesion": {"method": "The cell is parted between its two materials by 13 Å of vacuum, with a dipole correction, and relaxed. The change in the work of separation is the guest's energy on the faces less that in its lowest form at the interface (Rice and Wang's measure), so a positive one strengthens it and a negative one embrittles it. This is ideal brittle parting, with no plasticity, and it matters only as far as the guest gathers there. r²SCAN relaxed 4 of the potential's forms on the faces. The two materials stay joined at the cell's second interface.", "lab_check": "This sort missed its lab check, of the sign of a guest's effect on adhesion. With the guest in the lowest form that counted on either face, r²SCAN (in some cases r²SCAN+rVV10) had the right sign in 12 of 13 cases where it lowers a measured adhesion, and in 6 of 11 where it raises one (3 of 11 before we found values on oxides' faces unsound, and stopped counting them). With the guest kept on the wire's face those were 9 of 13 and 9 of 11. Most of the measurements are loose, and a bare face can be far more reactive than a real one.", "doubts": ["Some of these results are doubtful; see the notes after them."], "with_the_guest_on_the_face_of_the_wire": {"form": "added, 0.7 Å beyond the outermost plane of the face of Cu", "r²SCAN": {"guest_to_neighbours_A": {"Cu": [3.02, 3.03, 3.03, 3.05, 3.06, 3.06]}, "largest_move_of_the_host_A": 0.04, "guest_Bader_charge_e": 0.83, "change_in_work_function_eV": -0.63, "segregation_energy_eV": -2.96}, "change_in_work_of_separation_eV_per_guest": {"r²SCAN": -1.59, "PBEsol": -1.83, "RPBE": -1.13}, "at_this_coverage": {"r²SCAN": {"J_m2": -0.51, "percent_of_the_clean_work": -18.7}}, "agreement": "The methods agree on the sign. In r²SCAN, PBEsol and RPBE it lowers the work of this parting, which isn't the easiest. They span 0.70 eV, or 38% of the largest."}, "with_the_guest_on_the_face_of_the_other_material": {"form": "added, 0.8 Å beyond the outermost plane of the face of Si3N4", "r²SCAN": {"guest_to_neighbours_A": {"N": [2.47, 2.53, 2.54, 2.59], "Si": [3.0, 3.03, 3.05]}, "largest_move_of_the_host_A": 0.35, "guest_Bader_charge_e": 0.89, "change_in_work_function_eV": -1.84, "segregation_energy_eV": -3.61}, "change_in_work_of_separation_eV_per_guest": {"r²SCAN": -2.23, "PBEsol": -2.23, "RPBE": -1.65}, "at_this_coverage": {"r²SCAN": {"J_m2": -0.72, "percent_of_the_clean_work": -26.2}}, "agreement": "The methods agree on the sign. In r²SCAN, PBEsol and RPBE it lowers the work of separation of the interface. They span 0.58 eV, or 26% of the largest."}, "notes_on_the_results": {"doubts": ["In r²SCAN, on the faces, the final single point has forces of up to 0.37 eV/Å, so the form may lie somewhat lower.", "The clean Cu parts more easily within itself, so this isn't where the joint would break, and its own atoms may also gain by staying on the other face.", "So its faces are metastable, and the value of a guest that disturbs them is unsure by up to about 0.7 eV.", "The bare Si3N4 is rough and soft. "]}}, "structure": {"about": "The lowest form at the interface, relaxed in r²SCAN, in Å, from the guest outwards. The interface is normal to z.", "cell": [[7.585, 0.0, 0.0], [-3.792, 6.569, 0.0], [0.0, 0.0, 25.863]], "atoms": "Na 0.00 0.00 0.00; N -0.16 1.94 1.08; N 0.78 -0.39 2.34; Cu -1.81 -1.79 -0.41; Cu 2.51 0.51 -0.52; Cu 0.85 -2.42 -0.52; N -0.52 -2.47 0.99; Cu 1.01 2.49 -0.39; Cu -0.36 -1.24 -2.50; Cu 0.95 0.99 -2.48; Si 0.62 1.35 2.47; Si -2.75 -0.06 0.97; Si -0.55 -1.50 2.45; Cu -1.59 0.95 -2.50; N -1.96 -0.49 2.47; N 3.20 -0.60 1.02; Si -1.58 2.84 1.03; Cu 2.12 -1.20 -2.43; N -2.93 1.71 0.89; Si 2.37 -1.08 2.45; Cu 3.26 -2.03 -0.40; N 2.24 1.96 2.51; Cu -2.92 -1.18 -2.41; Cu -0.37 3.17 -2.41; N 2.15 -2.79 2.52; N -0.16 1.80 3.94; N -0.56 -2.41 3.93; Cu 0.90 -0.48 -4.54; Si -2.77 0.03 3.92; Cu -1.63 -0.49 -4.53; Cu -0.35 1.73 -4.51; Cu -2.85 3.12 -2.62; Cu -4.11 0.99 -2.62; Si -1.58 2.80 3.94; N 3.22 -0.65 3.91; N -2.94 1.75 3.91; Si -4.57 2.37 1.01; Cu -0.37 -2.68 -4.55; Cu 2.17 1.73 -4.57; N 0.83 -0.42 5.36; Si 0.64 1.29 5.38; Si -0.55 -1.46 5.37; Cu -2.87 1.70 -4.59; Cu 3.43 -0.50 -4.54; Cu 2.19 -2.65 -4.56; N -1.96 -0.46 5.37; Si 2.42 -1.11 5.38; N 2.23 1.99 5.39; Si -4.52 2.44 3.94; N 2.24 -2.83 5.40; Cu -0.38 0.27 -6.59; Cu -5.36 3.16 -2.38; Cu 0.90 -1.94 -6.60; Cu 2.16 0.26 -6.60; Cu 4.70 -2.67 -4.48; Cu -1.64 -1.93 -6.58; N -0.16 1.78 6.83; Cu 0.89 2.46 -6.58; Cu -2.90 0.26 -6.60; Cu -1.63 2.45 -6.60; N -0.56 -2.41 6.83; Si -2.75 0.04 6.84; Si -1.56 2.79 6.85; N 3.25 -0.66 6.83; N -2.94 1.76 6.84; Cu 3.43 -1.93 -6.59; Cu -4.15 2.45 -6.61; N 0.85 -0.44 8.30; Si 0.66 1.28 8.28; Si -0.54 -1.46 8.28; N -1.94 -0.45 8.29; Si -4.53 2.44 6.84; Si 2.43 -1.12 8.28; Cu -0.39 -1.20 -8.64; Cu 0.88 1.01 -8.64; N 2.24 1.98 8.29; Cu -1.66 1.01 -8.67; Cu 2.16 -1.19 -8.64; N 2.25 -2.84 8.30; Cu -2.90 -1.18 -8.63; Cu -0.39 3.19 -8.63; Cu -4.16 1.01 -8.68; Cu -2.91 3.17 -8.68; N -0.16 1.77 9.72; N -0.55 -2.42 9.72; Si -2.73 0.04 9.77; N 3.27 -0.66 9.72; Si -1.56 2.79 9.77; N -2.94 1.75 9.80; Cu -5.44 3.18 -8.63; Cu 0.87 -0.45 -10.66; Cu -0.43 1.76 -10.68; Cu -1.66 -0.44 -10.70; Cu -0.40 -2.69 -10.68; Si -4.52 2.43 9.77; Cu 2.15 1.74 -10.70; N 0.86 -0.44 11.16; Cu 2.13 -2.65 -10.70; Cu 3.44 -0.43 -10.68; Si 0.66 1.32 11.16; Si -0.57 -1.48 11.16; N -1.92 -0.45 11.20; Cu -2.92 1.74 -10.97; Si 2.47 -1.15 11.16; N 2.23 1.97 11.20; N 2.25 -2.83 11.20; Cu 4.66 -2.64 -10.64; Cu -0.41 0.41 -12.67; Cu 0.76 -1.96 -12.67; Cu 2.22 0.23 -12.67; Cu -1.67 -1.96 -12.65; Cu 0.80 2.50 -12.65; Cu -2.87 0.22 12.84; Cu -1.64 2.57 12.84; Cu 3.43 -1.87 -12.65; Cu -4.30 2.46 12.84"}, "run_times": ["relaxations with the learned potential PET-MAD, which propose the guest's sites, 3 runs (108 to 116 atoms): 160 to 253 s each on 16 vCPUs (AMD EPYC).", "r²SCAN relaxation, 18 runs (108 to 117 atoms): 95 to 822 s each on 8 vCPUs (AMD EPYC, AMD EPYC 9755, Intel Xeon).", "r²SCAN single point, with a search for lower electronic states, in the DFT code, 3 runs (108 to 116 atoms): 29 to 62 s each on one H200.", "r²SCAN single point, with a search for lower electronic states, in the DFT code, 7 runs (108 to 117 atoms): 613 to 1,105 s each on 16 vCPUs (AMD EPYC, Intel Xeon, Intel Xeon 6975P-C).", "PBEsol stresses of the perfect crystal, for its lattice, in the DFT code (1 atoms): 4 s on 16 vCPUs (AMD EPYC).", "PBEsol single point, with a search for lower electronic states, in the DFT code, 6 runs (108 to 117 atoms): 24 to 34 s each on one H100.", "PBEsol single point, with a search for lower electronic states, in the DFT code, 2 runs (108 to 116 atoms): 22 to 25 s each on one H200.", "RPBE stresses of the perfect crystal, for its lattice, in the DFT code (1 atoms): 5 s on 16 vCPUs (AMD EPYC).", "RPBE single point, with a search for lower electronic states, in the DFT code, 6 runs (108 to 117 atoms): 20 to 48 s each on one H100.", "RPBE single point, with a search for lower electronic states, in the DFT code, 2 runs (116 atoms): 24 to 31 s each on one H200.", "r²SCAN single point, with a search for lower electronic states, in the DFT code, 3 runs (116 to 117 atoms): 42 to 82 s each on one H100."]}